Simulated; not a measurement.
{"series": "HfO2 with 2n Tb on cation sites and n anion vacancies, in a cell of 32 formula units, stress-free", "what_changes": "the number n", "about": "These values are gathered from the members' own records, and the series may have further members that aren't given here. A pair of members is compared in the methods that have both. The methods disagree on it if two put it in opposite orders, each by more than any stated margin, and it's otherwise too close to tell if one is within that margin. Signs are counted likewise. A percentage is null where the mean size is within the margin. Agreement between methods doesn't show that they're right.", "quantities": [{"quantity": "the monoclinic (P2₁/c) phase's energy over the polar phase's, in meV per formula unit", "methods_and_checks": ["DFT, from structures that the learned potential PET-MAD proposed. Each semilocal functional has its own relaxations, and any other method is a single point on those of r²SCAN+rVV10. The nearest checks against measurements follow, for r²SCAN+rVV10. The tetragonal phase's energy over the monoclinic's at 0 K, against the heats of that change in hot HfO2 and ZrO2: 28% too high on 2 values (mark 30%); the change is 98% off. This missed our marks. Whether the dopants with which one lab found a high remanent polarisation (Y, La, Sr, Ba, Nd, Sm and Er) favour polar over monoclinic HfO2, at 6.25%, more than those with a low one (Al, Ga, In, Mg, Co and Ni): 42 of 42 pairs go the right way. This met our marks. The order within either group wasn't tested. Which way HfO2's phases move with more Y, Sr, Ba, Mg or Ce, against experiment: 5 of 6 go the right way. This met our marks. The wrong one is Mg's."], "members": [{"member": "n = 0 (Hf32O64)", "r²SCAN+rVV10": -44.2, "r²SCAN": -61.7, "PBEsol": -60.8, "LDA": -49.6, "HSE06": -69.3, "RPA@r²SCAN": -45.1}, {"member": "n = 1 (Hf30Tb2O63)", "r²SCAN+rVV10": -31.5, "r²SCAN": -50.1, "PBEsol": -49.0, "LDA": -36.3, "HSE06": -60.5}, {"member": "n = 2 (Hf28Tb4O62)", "r²SCAN": -32.9, "PBEsol": -31.6, "LDA": -19.4, "HSE06": -40.8}, {"member": "n = 3 (Hf26Tb6O61)", "note": "The polar phase isn't kept in PBEsol and LDA. Its own record lists a doubt. The cell that is listed as the polar phase is strongly distorted, and lies 37% of the way to the antipolar phase.", "r²SCAN": 14.2, "HSE06": 5.8}]}, {"quantity": "the tetragonal (P4₂/nmc) phase's energy over the polar phase's, in meV per formula unit", "methods_and_checks": ["DFT, from structures that the learned potential PET-MAD proposed. Each semilocal functional has its own relaxations, and any other method is a single point on those of r²SCAN+rVV10. The nearest checks against measurements follow, for r²SCAN+rVV10. The tetragonal phase's energy over the monoclinic's at 0 K, against the heats of that change in hot HfO2 and ZrO2: 28% too high on 2 values (mark 30%); the change is 98% off. This missed our marks. Whether the dopants with which one lab found a high remanent polarisation (Y, La, Sr, Ba, Nd, Sm and Er) favour polar over monoclinic HfO2, at 6.25%, more than those with a low one (Al, Ga, In, Mg, Co and Ni): 42 of 42 pairs go the right way. This met our marks. The order within either group wasn't tested. Which way HfO2's phases move with more Y, Sr, Ba, Mg or Ce, against experiment: 5 of 6 go the right way. This met our marks. The wrong one is Mg's."], "members": [{"member": "n = 0 (Hf32O64)", "r²SCAN+rVV10": 81.3, "r²SCAN": 82.7, "PBEsol": 75.3, "LDA": 68.3, "HSE06": 77.2, "RPA@r²SCAN": 74.4}, {"member": "n = 1 (Hf30Tb2O63)", "note": "Its own record lists a doubt. Of the Hf and Zr that could have eight bonds in the tetragonal cell, fewer keep them in r²SCAN (38%) than in r²SCAN+rVV10 (99%). So that cell has distorted there, and part of the difference between the functionals is one of structure.", "r²SCAN+rVV10": 40.1, "PBEsol": 36.7, "LDA": 25.0, "HSE06": 38.0}, {"member": "n = 2 (Hf28Tb4O62)", "note": "Its own record lists a doubt. The cell that is listed as tetragonal is so only on average. It has distorted with the cell's own period, and only 67% of the Hf and Zr that could have eight bonds keep them. An undistorted tetragonal phase would lie higher.", "r²SCAN": -8.7, "PBEsol": -11.7, "LDA": -23.9, "HSE06": -11.3}, {"member": "n = 3 (Hf26Tb6O61)", "note": "The polar phase isn't kept in PBEsol and LDA. In r²SCAN+rVV10 the tetragonal cell is nearer to the cubic phase than to the tetragonal one. Its own record lists a doubt. The cell that is listed as the polar phase is strongly distorted, and lies 37% of the way to the antipolar phase. The cell that is listed as tetragonal is so only on average. It has distorted with the cell's own period, and only 37% of the Hf and Zr that could have eight bonds keep them. An undistorted tetragonal phase would lie higher.", "r²SCAN": -25.6, "HSE06": -27.5}]}, {"quantity": "the polar phase's gap, in eV", "methods_and_checks": ["DFT, from structures that the learned potential PET-MAD proposed. Each semilocal functional has its own relaxations, and any other method is a single point on those of r²SCAN+rVV10. The gap counts a defect's level. The nearest checks against measurements follow. The HSE06 gap, against a film of Hf0.5Zr0.5O2: 6% too high on 1 value (mark 10%). This met our marks."], "members": [{"member": "n = 0 (Hf32O64)", "r²SCAN+rVV10": 4.98, "r²SCAN": 4.98, "PBEsol": 4.38, "LDA": 4.37, "HSE06": 6.14, "G₀W₀@r²SCAN": 6.47}, {"member": "n = 1 (Hf30Tb2O63)", "r²SCAN+rVV10": 3.8, "r²SCAN": 3.88, "PBEsol": 3.4, "LDA": 3.36, "HSE06": 4.91}, {"member": "n = 2 (Hf28Tb4O62)", "r²SCAN+rVV10": 4.25, "r²SCAN": 4.3, "PBEsol": 3.81, "LDA": 3.8, "HSE06": 5.39}, {"member": "n = 3 (Hf26Tb6O61)", "note": "The polar phase isn't kept in PBEsol and LDA. Its own record lists a doubt. The cell that is listed as the polar phase is strongly distorted, and lies 37% of the way to the antipolar phase.", "r²SCAN+rVV10": 4.58, "r²SCAN": 4.61, "HSE06": 5.72}], "agreement": {"margin": 0.03, "all methods": {"on_each_member's_sign": {"agree": 4, "disagree": 0}, "on_each_pair's_order": {"agree": 6, "disagree": 0}}, "r²SCAN against r²SCAN+rVV10": {"on_each_member's_sign": {"agree": 4, "disagree": 0}, "on_each_pair's_order": {"agree": 6, "disagree": 0}, "mean_difference": 0.04, "mean_absolute_difference_as_percent_of_the_mean_size": 0.9, "mean_absolute_difference_in_changes_between_members_as_percent_of_their_mean_size": 6.7}, "HSE06 against r²SCAN+rVV10": {"on_each_member's_sign": {"agree": 4, "disagree": 0}, "on_each_pair's_order": {"agree": 6, "disagree": 0}, "mean_difference": 1.14, "mean_absolute_difference_as_percent_of_the_mean_size": 25.8, "mean_absolute_difference_in_changes_between_members_as_percent_of_their_mean_size": 3.9}, "PBEsol against r²SCAN+rVV10": {"on_each_member's_sign": {"agree": 3, "disagree": 0}, "on_each_pair's_order": {"agree": 3, "disagree": 0}, "mean_difference": -0.48, "mean_absolute_difference_as_percent_of_the_mean_size": 11.1, "mean_absolute_difference_in_changes_between_members_as_percent_of_their_mean_size": 16.9}, "LDA against r²SCAN+rVV10": {"on_each_member's_sign": {"agree": 3, "disagree": 0}, "on_each_pair's_order": {"agree": 3, "disagree": 0}, "mean_difference": -0.5, "mean_absolute_difference_as_percent_of_the_mean_size": 11.5, "mean_absolute_difference_in_changes_between_members_as_percent_of_their_mean_size": 14.4}}}, {"quantity": "the barrier to uniform reversal by the tetragonal structure, in meV per formula unit", "methods_and_checks": ["DFT, from structures that the learned potential PET-MAD proposed. Each semilocal functional has its own relaxations, and any other method is a single point on those of r²SCAN+rVV10. A barrier is its top over the starting state, so it leaves out the larger climb from any lower structure on the way. Barriers have no measured values. The nearest checks against measurements follow, for r²SCAN+rVV10. The steepest slope of a uniform reversal's energy against its polarisation, on the route where it's least, against the coercive fields along c of (111) HfO2 films with Ce, Y or Zr: 7.7 times as large on 5 values (mark 50%). This missed our marks. Films switch by nuclei and moving walls."], "members": [{"member": "n = 0 (Hf32O64)", "r²SCAN+rVV10": 85.6, "r²SCAN": 84.6, "PBEsol": 79.8, "LDA": 78.9, "HSE06": 80.2, "RPA@r²SCAN": 83.9}, {"member": "n = 1 (Hf30Tb2O63)", "r²SCAN+rVV10": 68.7, "r²SCAN": 67.6, "PBEsol": 63.6, "LDA": 61.4, "HSE06": 63.0}, {"member": "n = 2 (Hf28Tb4O62)", "note": "Its own record lists a doubt. In LDA, the reversed state of the route by the tetragonal structure relaxed to a structure nearer to the tetragonal phase.", "r²SCAN+rVV10": 42.1, "r²SCAN": 44.1, "PBEsol": 38.7, "HSE06": 39.8}, {"member": "n = 3 (Hf26Tb6O61)", "note": "No value, as the reversed state distorted past our own limits for counting it as that phase, or changed its variant."}], "agreement": {"margin": 2.0, "all methods": {"on_each_member's_sign": {"agree": 3, "disagree": 0}, "on_each_pair's_order": {"agree": 3, "disagree": 0}}, "r²SCAN against r²SCAN+rVV10": {"on_each_member's_sign": {"agree": 3, "disagree": 0}, "on_each_pair's_order": {"agree": 3, "disagree": 0}, "mean_difference": -0.0333, "mean_absolute_difference_as_percent_of_the_mean_size": 2.1, "mean_absolute_difference_in_changes_between_members_as_percent_of_their_mean_size": 7.1}, "PBEsol against r²SCAN+rVV10": {"on_each_member's_sign": {"agree": 3, "disagree": 0}, "on_each_pair's_order": {"agree": 3, "disagree": 0}, "mean_difference": -4.77, "mean_absolute_difference_as_percent_of_the_mean_size": 7.3, "mean_absolute_difference_in_changes_between_members_as_percent_of_their_mean_size": 5.5}, "HSE06 against r²SCAN+rVV10": {"on_each_member's_sign": {"agree": 3, "disagree": 0}, "on_each_pair's_order": {"agree": 3, "disagree": 0}, "mean_difference": -4.47, "mean_absolute_difference_as_percent_of_the_mean_size": 6.8, "mean_absolute_difference_in_changes_between_members_as_percent_of_their_mean_size": 7.8}, "LDA against r²SCAN+rVV10": {"on_each_member's_sign": {"agree": 2, "disagree": 0}, "on_each_pair's_order": {"agree": 1, "disagree": 0}, "mean_difference": -7.0, "mean_absolute_difference_as_percent_of_the_mean_size": 9.1, "mean_absolute_difference_in_changes_between_members_as_percent_of_their_mean_size": 3.6}}}, {"quantity": "the barrier to uniform reversal across the cation planes, in meV per formula unit", "methods_and_checks": ["DFT, from structures that the learned potential PET-MAD proposed. Each semilocal functional has its own relaxations, and any other method is a single point on those of r²SCAN+rVV10. A barrier is its top over the starting state, so it leaves out the larger climb from any lower structure on the way. Barriers have no measured values. The nearest checks against measurements follow, for r²SCAN+rVV10. The steepest slope of a uniform reversal's energy against its polarisation, on the route where it's least, against the coercive fields along c of (111) HfO2 films with Ce, Y or Zr: 7.7 times as large on 5 values (mark 50%). This missed our marks. Films switch by nuclei and moving walls."], "members": [{"member": "n = 0 (Hf32O64)", "r²SCAN+rVV10": 167.7, "r²SCAN": 182.0, "PBEsol": 170.5, "LDA": 166.2, "HSE06": 200.1, "RPA@r²SCAN": 180.2}, {"member": "n = 1 (Hf30Tb2O63)", "r²SCAN+rVV10": 161.1, "r²SCAN": 172.8, "PBEsol": 161.9, "LDA": 159.4, "HSE06": 189.1}, {"member": "n = 2 (Hf28Tb4O62)", "r²SCAN+rVV10": 179.5, "r²SCAN": 188.2, "PBEsol": 175.2, "LDA": 175.7, "HSE06": 202.9}, {"member": "n = 3 (Hf26Tb6O61)", "note": "No value, as the reversed state distorted past our own limits for counting it as that phase, or changed its variant."}], "agreement": {"margin": 2.0, "all methods": {"on_each_member's_sign": {"agree": 3, "disagree": 0}, "on_each_pair's_order": {"agree": 3, "disagree": 0}}, "r²SCAN against r²SCAN+rVV10": {"on_each_member's_sign": {"agree": 3, "disagree": 0}, "on_each_pair's_order": {"agree": 3, "disagree": 0}, "mean_difference": 11.6, "mean_absolute_difference_as_percent_of_the_mean_size": 6.8, "mean_absolute_difference_in_changes_between_members_as_percent_of_their_mean_size": 30.4}, "PBEsol against r²SCAN+rVV10": {"on_each_member's_sign": {"agree": 3, "disagree": 0}, "on_each_pair's_order": {"agree": 3, "disagree": 0}, "mean_difference": -0.233, "mean_absolute_difference_as_percent_of_the_mean_size": 1.6, "mean_absolute_difference_in_changes_between_members_as_percent_of_their_mean_size": 38.6}, "LDA against r²SCAN+rVV10": {"on_each_member's_sign": {"agree": 3, "disagree": 0}, "on_each_pair's_order": {"agree": 3, "disagree": 0}, "mean_difference": -2.33, "mean_absolute_difference_as_percent_of_the_mean_size": 1.4, "mean_absolute_difference_in_changes_between_members_as_percent_of_their_mean_size": 12.5}, "HSE06 against r²SCAN+rVV10": {"on_each_member's_sign": {"agree": 3, "disagree": 0}, "on_each_pair's_order": {"agree": 3, "disagree": 0}, "mean_difference": 27.9, "mean_absolute_difference_as_percent_of_the_mean_size": 16.5, "mean_absolute_difference_in_changes_between_members_as_percent_of_their_mean_size": 48.9}}}, {"quantity": "the barrier on the lowest free path found, in meV per formula unit", "methods_and_checks": ["DFT, from structures that the learned potential PET-MAD proposed. Each semilocal functional has its own relaxations, and any other method is a single point on those of r²SCAN+rVV10. A barrier is its top over the starting state, so it leaves out the larger climb from any lower structure on the way. On a free path the rows of atoms needn't reverse in step, so its barrier depends on the cell's size. The main method is r²SCAN+rVV10. The other methods have only the saddle that is highest in the main one. Barriers have no measured values. The nearest checks against measurements follow, for r²SCAN+rVV10. The steepest slope of a uniform reversal's energy against its polarisation, on the route where it's least, against the coercive fields along c of (111) HfO2 films with Ce, Y or Zr: 7.7 times as large on 5 values (mark 50%). This missed our marks. Films switch by nuclei and moving walls."], "members": [{"member": "n = 0 (Hf32O64)", "r²SCAN+rVV10": 60.9, "r²SCAN": 65.4, "PBEsol": 60.0, "LDA": 59.7}, {"member": "n = 1 (Hf30Tb2O63)", "r²SCAN": 55.0, "PBEsol": 49.7, "LDA": 48.6, "HSE06": 60.7}, {"member": "n = 2 (Hf28Tb4O62)", "note": "Its rows are in step at its top. Its own record lists a doubt. In LDA no saddle was found near the free path's top, so it has no value there.", "r²SCAN+rVV10": 38.7, "r²SCAN": 39.0, "PBEsol": 35.6, "HSE06": 36.1}, {"member": "n = 3 (Hf26Tb6O61)", "note": "No value, for a reason that its own record gives."}]}, {"quantity": "the polarisation that reverses by the tetragonal structure, in μC/cm²", "methods_and_checks": ["DFT, from structures that the learned potential PET-MAD proposed. Each semilocal functional has its own relaxations, and any other method is a single point on those of r²SCAN+rVV10. The nearest checks against measurements follow, for r²SCAN+rVV10. The polarisation by the tetragonal route, against spontaneous ones inferred from Y-doped HfO2 films: 12% off on 3 values (mark 20%). This met our marks. That polarisation, against √3 times the remanent one of (111) HfO2 films with Ce, Y or Zr: 2.1 times as large on 5 values (mark 20%); the changes are 46% off; 2 of 2 go the right way. This missed our marks. A remanent value counts only the part of a film that is polar and switches."], "members": [{"member": "n = 0 (Hf32O64)", "r²SCAN+rVV10": 53.9, "r²SCAN": 52.2, "PBEsol": 54.4, "LDA": 56.9}, {"member": "n = 1 (Hf30Tb2O63)", "r²SCAN+rVV10": 49.2, "r²SCAN": 47.4, "PBEsol": 49.5, "LDA": 51.7}, {"member": "n = 2 (Hf28Tb4O62)", "note": "Its own record lists a doubt. In LDA, the reversed state of the route by the tetragonal structure relaxed to a structure nearer to the tetragonal phase.", "r²SCAN+rVV10": 37.2, "r²SCAN": 36.3, "PBEsol": 37.6}, {"member": "n = 3 (Hf26Tb6O61)", "note": "No value, as the reversed state distorted past our own limits for counting it as that phase, or changed its variant."}], "agreement": {"margin": 0.3, "all methods": {"on_each_member's_sign": {"agree": 3, "disagree": 0}, "on_each_pair's_order": {"agree": 3, "disagree": 0}}, "r²SCAN against r²SCAN+rVV10": {"on_each_member's_sign": {"agree": 3, "disagree": 0}, "on_each_pair's_order": {"agree": 3, "disagree": 0}, "mean_difference": -1.47, "mean_absolute_difference_as_percent_of_the_mean_size": 3.1, "mean_absolute_difference_in_changes_between_members_as_percent_of_their_mean_size": 5.4}, "PBEsol against r²SCAN+rVV10": {"on_each_member's_sign": {"agree": 3, "disagree": 0}, "on_each_pair's_order": {"agree": 3, "disagree": 0}, "mean_difference": 0.4, "mean_absolute_difference_as_percent_of_the_mean_size": 0.9, "mean_absolute_difference_in_changes_between_members_as_percent_of_their_mean_size": 1.2}, "LDA against r²SCAN+rVV10": {"on_each_member's_sign": {"agree": 2, "disagree": 0}, "on_each_pair's_order": {"agree": 1, "disagree": 0}, "mean_difference": 2.75, "mean_absolute_difference_as_percent_of_the_mean_size": 5.3, "mean_absolute_difference_in_changes_between_members_as_percent_of_their_mean_size": 10.6}}}, {"quantity": "the polarisation that reverses across the cation planes, in μC/cm²", "methods_and_checks": ["DFT, from structures that the learned potential PET-MAD proposed. Each semilocal functional has its own relaxations, and any other method is a single point on those of r²SCAN+rVV10. The nearest checks against measurements follow, for r²SCAN+rVV10. The polarisation by the tetragonal route, against spontaneous ones inferred from Y-doped HfO2 films: 12% off on 3 values (mark 20%). This met our marks. That polarisation, against √3 times the remanent one of (111) HfO2 films with Ce, Y or Zr: 2.1 times as large on 5 values (mark 20%); the changes are 46% off; 2 of 2 go the right way. This missed our marks. A remanent value counts only the part of a film that is polar and switches."], "members": [{"member": "n = 0 (Hf32O64)", "r²SCAN+rVV10": 68.2, "r²SCAN": 69.3, "PBEsol": 67.7, "LDA": 67.4}, {"member": "n = 1 (Hf30Tb2O63)", "r²SCAN+rVV10": 67.0, "r²SCAN": 68.3, "PBEsol": 66.9, "LDA": 66.8}, {"member": "n = 2 (Hf28Tb4O62)", "r²SCAN+rVV10": 69.5, "r²SCAN": 70.0, "PBEsol": 69.5, "LDA": 70.4}, {"member": "n = 3 (Hf26Tb6O61)", "note": "No value, as the reversed state distorted past our own limits for counting it as that phase, or changed its variant."}], "agreement": {"margin": 0.3, "all methods": {"on_each_member's_sign": {"agree": 3, "disagree": 0}, "on_each_pair's_order": {"agree": 3, "disagree": 0}}, "r²SCAN against r²SCAN+rVV10": {"on_each_member's_sign": {"agree": 3, "disagree": 0}, "on_each_pair's_order": {"agree": 3, "disagree": 0}, "mean_difference": 0.967, "mean_absolute_difference_as_percent_of_the_mean_size": 1.4, "mean_absolute_difference_in_changes_between_members_as_percent_of_their_mean_size": 32.0}, "PBEsol against r²SCAN+rVV10": {"on_each_member's_sign": {"agree": 3, "disagree": 0}, "on_each_pair's_order": {"agree": 3, "disagree": 0}, "mean_difference": -0.2, "mean_absolute_difference_as_percent_of_the_mean_size": 0.3, "mean_absolute_difference_in_changes_between_members_as_percent_of_their_mean_size": 20.0}, "LDA against r²SCAN+rVV10": {"on_each_member's_sign": {"agree": 3, "disagree": 0}, "on_each_pair's_order": {"agree": 3, "disagree": 0}, "mean_difference": -0.0333, "mean_absolute_difference_as_percent_of_the_mean_size": 0.9, "mean_absolute_difference_in_changes_between_members_as_percent_of_their_mean_size": 68.0}}}]}